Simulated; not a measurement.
{"formula": "SrPtWO6", "space_group": "P312", "property": "lattice thermal conductivity", "of": {"temperature_K": 600}, "method": {"name": "the phonons' Boltzmann equation with three-phonon, four-phonon and isotope scattering, and wave-like tunnelling between branches, on forces from r²SCAN", "program": "The DFT code, phono3py 4.13 and FourPhonon 1.3, with our own scripts for the force constants", "known_error": "In our test of r²SCAN near 300 K on 44 crystals that are bonded in three dimensions, it lay typically 13% above single crystals' measured values and 50% above polycrystals', and one in ten was off by a factor of 2."}, "notes": ["The crystal is taken as perfectly ordered, and any mixing of its elements on one kind of site, as in a solid solution, would usually lower the conductivity, and greatly if their masses differ widely.", "The conductivity is a mean over directions, for the perfect lattice as it is at 0 K, whether or not that survives to this temperature.", "The force constants were fitted to the forces in 158 randomly displaced supercells, with Born charges found by perturbation theory with r²SCAN.", "The strongest bonds set the cubic forces' share, which says little of a loosely held atom.", "The carriers' medians are weighted by the heat that each mode carries, and that of the free path needn't be the product of the other two. These medians follow whichever modes still carry the heat, so more scattering can raise them.", "Branches are counted from the lowest at each wavevector.", "The phonons' mesh has 1,089 wavevectors, and a listed mode's share of the heat is that of all its equivalent wavevectors together. The modes nearest Γ also stand for the longer waves that the mesh misses, so their shares, and those of the lowest frequencies, depend on the mesh.", "Tunnelling between branches is in the conductivity, and is left out of the shares of the heat and of the medians.", "Wavevectors q are in the reciprocal axes of the conventional cell.", "The values leave out spin–orbit coupling.", "The remaining notes are on the crystal's structure and ground state.", "In our tests on compounds of Rh, Ir, Pd, Pt or Au with oxygen or a halogen, the gap in r²SCAN was typically 30 to 50% narrower than HSE06's, which may itself be too wide.", "With spin–orbit coupling a gap in r²SCAN is usually too narrow, so it needn't be nearer the real one than the gap without."], "values": {"conductivity_W_per_m_K": 2.4, "conductivity_by_axis_W_per_m_K": {"a": 2.9, "b": 2.9, "c": 1.5}, "isotopically_pure_conductivity_W_per_m_K": 2.4, "conductivity_in_100_nm_grains_W_per_m_K": 2.0, "conductivity_by_axis_within_one_100_nm_grain_W_per_m_K": {"a": 2.4, "b": 2.4, "c": 1.3}, "frequency_below_which_heat_is_carried_in_100_nm_grains_cm-1": {"50%": 61, "90%": 214}, "percent_of_heat_by_the_lowest_three_branches_in_100_nm_grains": 79, "lattice_thermal_diffusivity_mm2_per_s": 0.9, "isochoric_heat_capacity_MJ_per_m3_K": 2.7, "heat_carriers": {"median_free_path_nm": 10, "median_speed_km_per_s": 2.2, "median_lifetime_ps": 4.1, "percent_of_heat_capacity_that_carries_half_the_heat": 1.4}, "frequency_below_which_heat_is_carried_cm-1": {"50%": 54, "90%": 145}, "percent_of_heat_by_frequency_cm-1": {"0 to 50": 47, "50 to 100": 36, "100 to 150": 7, "150 to 200": 1, "200 to 250": 1, "250 to 300": 2, "over 300": 5}, "percent_of_heat_by_branch": {"1": 24, "2": 26, "3": 33, "4": 2, "5": 2, "6": 2, "7 to 27": 11}, "modes_that_carry_the_most_heat": [{"branch": 3, "at": "q = (1/11, 0, 0)", "equivalent_wavevectors": 6, "frequency_cm-1": 35, "speed_km_per_s": 5.2, "lifetime_ps": 25, "percent_of_heat": 9.8}, {"branch": 1, "at": "q = (1/11, 0, 1/9)", "equivalent_wavevectors": 12, "frequency_cm-1": 21, "speed_km_per_s": 2.2, "lifetime_ps": 36, "percent_of_heat": 4.8}, {"branch": 3, "at": "q = (1/11, 0, 1/9)", "equivalent_wavevectors": 12, "frequency_cm-1": 43, "speed_km_per_s": 4.5, "lifetime_ps": 6.0, "percent_of_heat": 3.3}, {"branch": 2, "at": "q = (1/11, 0, 1/9)", "equivalent_wavevectors": 12, "frequency_cm-1": 23, "speed_km_per_s": 2.5, "lifetime_ps": 13, "percent_of_heat": 2.3}, {"branch": 2, "at": "q = (1/11, 1/11, 0)", "equivalent_wavevectors": 6, "frequency_cm-1": 30, "speed_km_per_s": 2.6, "lifetime_ps": 30, "percent_of_heat": 2.3}, {"branch": 2, "at": "q = (1/11, 0, 0)", "equivalent_wavevectors": 6, "frequency_cm-1": 19, "speed_km_per_s": 2.8, "lifetime_ps": 19, "percent_of_heat": 2.1}, {"branch": 3, "at": "q = (0, 0, 1/9)", "equivalent_wavevectors": 2, "frequency_cm-1": 25, "speed_km_per_s": 3.5, "lifetime_ps": 27, "percent_of_heat": 1.9}, {"branch": 3, "at": "q = (2/11, 0, 1/9)", "equivalent_wavevectors": 12, "frequency_cm-1": 71, "speed_km_per_s": 4.4, "lifetime_ps": 3.3, "percent_of_heat": 1.3}], "heat_capacity_weighted_anharmonic_linewidth_percent_of_frequency": 3.4, "cubic_forces_at_classical_thermal_displacements_percent_of_harmonic": 22, "four_phonon_percent_of_heat_carrying_phonons_scattering": 10, "tunnelling_percent_of_conductivity": 13}, "structure": {"cell": {"a": 5.254, "c": 5.322}, "sites": [["Sr", "1a", 0, 0, 0], ["Pt", "1d", "1/3", "2/3", 0.5], ["W", "1f", "2/3", "1/3", 0.5], ["O", "6l", 0.3813, 0.0127, 0.2984]], "relaxed_in": "r²SCAN", "starting_structure": "a calculated one from the Alexandria database"}, "ground_state": {"method": "r²SCAN", "program": "dft", "energy_above_hull_meV_per_atom": 115, "magnetic_order": "none"}, "notes_on_the_results": {"notes": ["The conductivity would be 10% higher without four-phonon scattering, and 1% higher in the relaxation-time approximation.", "Our own correction for the longest sound waves, which phono3py's mesh samples poorly, gives 10% of the conductivity.", "The grains' walls are taken to scatter every phonon. The conductivity in grains includes 0.32 W/(m K) of tunnelling, which was calculated again with the walls' scattering added to the modes' widths. The values by axis within one grain include tunnelling.", "Tunnelling isn't calculated again for the mean values without four-phonon scattering and with one isotope of each element, but is held at 0.32 W/(m K).", "By the fitted force constants, the lowest optical mode at Γ is 97 cm⁻¹, moving the atoms mostly along c, with 32% of its kinetic energy on Pt, 29% on Sr, 20% on O and 19% on W; and the lowest mode of the waves that double the cell, at L, is 38 cm⁻¹, moving the atoms mostly perpendicular to c, with 35% of its kinetic energy on W, 30% on Sr, 22% on Pt and 14% on O. Under 40 cm⁻¹ the fit can be off by tens of cm⁻¹, and can hide a weak instability. A mode can be low because its atoms are heavy, so these shares needn't show which atom is held most loosely.", "A separate calculation of its harmonic spectrum, by frozen waves, found no imaginary mode at its own wavevectors."]}, "run_times": {"this_property": ["Drawing of randomly displaced supercells: 1 s on 4 vCPUs (Intel Xeon).", "r²SCAN single point, 160 runs: from 11 s (27 atoms, 12 k-points) to 35 s (45 atoms, 9 k-points) on 4 vCPUs, summing to 50 min.", "r²SCAN single point, 2 runs (45 atoms, 12 k-points): 12 s each on 16 vCPUs (AMD EPYC).", "r²SCAN DFPT permittivity and Born charges with their ground state (9 atoms, 5×5×5 k-mesh, further k-points of its own for the field's response): 9 s on 16 vCPUs (AMD EPYC).", "phono3py and FourPhonon, phonon Boltzmann transport with three-phonon scattering and randomly sampled four-phonon processes, after a fit of force constants to given forces (9 atoms, 1,089 three-phonon q-points): 3.6 min on 16 vCPUs (Intel Xeon).", "Together these used 4.5 vCPU-hours."]}}